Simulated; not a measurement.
{"formula": "Hf2ZrGaN", "space_group": "Cmcm", "property": "orbital make-up of the electronic states", "method": {"name": "r²SCAN, with Löwdin's projections of the states", "program": "our DFT code", "known_error": "In our tests on 61 crystals, our DFT code and VASP agreed within 0.05 eV on a centre and 1 point on a share nine times in ten, but another choice of orbitals often changes a share by 10 to 60% of itself, and typically moves a centre by 0.1 eV, or by 0.3 for an early metal's d and 0.7 for a metal's p."}, "notes": ["Our DFT code projects the states on free atoms' orbitals, made orthogonal by Löwdin's method, and our own script averages over energy, so counts and shares are approximate.", "A shell's centre is the mean energy of the middle 80% of its filled states, over all its element's atoms, and its marks are the means around their 10% and 90% points. Its count includes its share of the bonds, so a formally empty shell has one too.", "What a shell has below the lowest energy that is counted, as in the 2s bands of N, O and F, is left out, so its count can be short.", "Energies are from the Fermi level, and states are counted down to −12 eV, or −17 for Ga 4s. A shell may have gaps between its marks, so its centre is a mean and needn't be a level. Weight in a distant band can pull a mark far out, and the centre too.", "Densities of states are of both spins, and are converged to about 5%, except beside narrow peaks and in dips. Those at the Fermi level are averaged over about 0.1 eV, so beside a steep edge they take in its tail.", "The rest of the states lies in shells that aren't named, such as most elements' outer s, or in no orbital, as between the atoms. Most metals' empty p shells aren't projected on, so their neighbours' counts and shares take in part of that weight.", "These states are calculated without spin–orbit coupling, which would split Hf 5d."], "values": {"filled_shells": {"Hf 5d": {"electrons_per_atom": 2.8, "centre_eV": -2.31, "lower_mark_eV": -6.0, "upper_mark_eV": -0.4}, "Zr 4d": {"electrons_per_atom": 2.8, "centre_eV": -2.23, "lower_mark_eV": -5.9, "upper_mark_eV": -0.4}, "Ga 4s": {"electrons_per_atom": 1.1, "centre_eV": -6.88, "lower_mark_eV": -8.2, "upper_mark_eV": -4.1}, "Ga 4p": {"electrons_per_atom": 2.5, "centre_eV": -2.38, "lower_mark_eV": -4.9, "upper_mark_eV": -0.9}, "N 2p": {"electrons_per_atom": 4.0, "centre_eV": -5.22, "lower_mark_eV": -6.2, "upper_mark_eV": -3.5}}, "states_at_the_fermi_level_per_eV_per_atom": 0.49, "mean_states_per_eV_per_atom_in_ranges_from_the_fermi_level": {"−1.5 to 0 eV": 0.59, "−0.3 to 0 eV": 0.52, "0 to 0.3 eV": 0.44, "0 to 1.5 eV": 0.43}, "shares_at_the_fermi_level_percent": {"Hf 5d": 58, "Zr 4d": 28, "Ga 4p": 6, "N 2p": 2, "Ga 4s": 1, "the rest": 5}, "states_at_the_fermi_level_per_eV_per_atom_of_its_element": {"Hf 5d": 0.7, "Zr 4d": 0.68, "Ga 4s": 0.015, "Ga 4p": 0.16, "N 2p": 0.048}}, "structure": {"cell": {"a": 3.359, "b": 11.22, "c": 8.801}, "sites": [["Hf", "8f", 0, 0.3716, 0.0455], ["Zr", "4c", 0, 0.0499, 0.25], ["Ga", "4c", 0, 0.7496, 0.25], ["N", "4a", 0, 0, 0]], "relaxed_in": "r²SCAN", "starting_structure": "a calculated one, made by putting other elements into a structure from the Materials Project or the Crystallography Open Database and relaxing it with the learned potential PET-OMat"}, "ground_state": {"method": "r²SCAN", "program": "our DFT code", "energy_above_hull_meV_per_atom": 5, "magnetic_order": "none"}, "notes_on_the_results": {"notes": ["Within 1.5 eV of the Fermi level the density of states, per eV and atom and averaged over about 0.1 eV, is highest (0.70) at −1.15 eV. Within 1.5 eV of the Fermi level it is lowest (0.38) at +0.35 eV."]}, "run_times": {"this_property": ["Our DFT code, r²SCAN single point with density of states (10 atoms, 484 k-points, 3,200-point k-mesh for the density of states): 47 s on 16 vCPUs (AMD EPYC)."]}}